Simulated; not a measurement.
{"formula": "Y2ZnAl2", "space_group": "Immm", "property": "orbital make-up of the electronic states", "method": {"name": "r²SCAN, with Löwdin's projections of the states", "program": "our DFT code", "known_error": "In our tests on 61 crystals, our DFT code and VASP agreed within 0.05 eV on a centre and 1 point on a share nine times in ten, but another choice of orbitals often changes a share by 10 to 60% of itself, and typically moves a centre by 0.1 eV, or by 0.3 for an early metal's d and 0.7 for a metal's p."}, "notes": ["Our DFT code projects the states on free atoms' orbitals, made orthogonal by Löwdin's method, and our own script averages over energy, so counts and shares are approximate.", "A shell's centre is the mean energy of the middle 80% of its filled states, over all its element's atoms, and its marks are the means around their 10% and 90% points. Its count includes its share of the bonds, so a formally empty shell has one too.", "In our tests against measurement (in arXiv:1505.05245 and arXiv:2007.11150), r²SCAN put the d states of Zn and Cd 1.6 to 3.2 eV too high.", "Energies are from the Fermi level, and states are counted down to −17 eV. A shell may have gaps between its marks, so its centre is a mean and needn't be a level. Weight in a distant band can pull a mark far out, and the centre too.", "Densities of states are of both spins, and are converged to about 5%, except beside narrow peaks and in dips. Those at the Fermi level are averaged over about 0.1 eV, so beside a steep edge they take in its tail.", "The rest of the states lies in shells that aren't named, such as most elements' outer s, or in no orbital, as between the atoms. Most metals' empty p shells aren't projected on, so their neighbours' counts and shares take in part of that weight.", "The d shell of Y is wide enough to take in part of the neighbours' states, so its weight in the filled states and at the Fermi level can be too high."], "caution": "The crystal's structure or ground state is in some doubt; see the notes after the results.", "values": {"filled_shells": {"Y 4d": {"electrons_per_atom": 2.1, "centre_eV": -1.41, "lower_mark_eV": -4.9, "upper_mark_eV": -0.2}, "Zn 3d": {"electrons_per_atom": 9.9, "centre_eV": -7.33, "lower_mark_eV": -7.6, "upper_mark_eV": -7.1}, "Al 3p": {"electrons_per_atom": 2.6, "centre_eV": -2.29, "lower_mark_eV": -5.8, "upper_mark_eV": -0.5}}, "states_at_the_fermi_level_per_eV_per_atom": 0.63, "mean_states_per_eV_per_atom_in_ranges_from_the_fermi_level": {"−1.5 to 0 eV": 0.73, "−0.3 to 0 eV": 0.83, "0 to 0.3 eV": 0.52, "0 to 1.5 eV": 0.51}, "shares_at_the_fermi_level_percent": {"Y 4d": 65, "Al 3p": 23, "Zn 3d": 1, "the rest": 12}, "states_at_the_fermi_level_per_eV_per_atom_of_its_element": {"Y 4d": 1.02, "Zn 3d": 0.016, "Al 3p": 0.36}}, "structure": {"cell": {"a": 4.158, "b": 5.699, "c": 9.388}, "sites": [["Y", "4i", 0, 0, 0.295], ["Zn", "2b", 0, 0.5, 0.5], ["Al", "4g", 0, 0.2603, 0]], "relaxed_in": "r²SCAN", "starting_structure": "a calculated one from the Alexandria database"}, "ground_state": {"method": "r²SCAN", "program": "our DFT code", "energy_above_hull_meV_per_atom": 81, "magnetic_order": "ferromagnetic"}, "notes_on_the_results": {"notes": ["Within 1.5 eV of the Fermi level the density of states, per eV and atom and averaged over about 0.1 eV, is highest (0.89) at −0.20 eV. It stays above half of that from −1.73 to +1.13 eV, which reaches beyond those 1.5 eV. Within 1.5 eV of the Fermi level it is lowest (0.26) at +1.35 eV.", "The remaining notes are on the crystal's structure and ground state.", "The crystal lies 81 meV per atom above another structure of this formula, one from Alexandria in space group C2/m.", "DFT often gives a metal weak moments that the real one lacks, so this one's may not be real."]}, "run_times": {"this_property": ["Our DFT code, r²SCAN single point with density of states (5 atoms, 9×9×9 k-mesh, 17×17×17 k-mesh for the density of states, spin-polarised): 37 s on 16 vCPUs (Intel Xeon)."]}}